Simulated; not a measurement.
{"formula": "Rb3Pm2SmS6", "space_group": "C2/m", "property": "relaxed structure and formation energy", "method": {"name": "r²SCAN+rVV10", "program": "our DFT code"}, "notes": ["A learned potential took the relaxation's first steps, and DFT finished it. No distortion of lower symmetry was looked for, except any that an order of spins or orbitals brings, so the crystal may be unstable against one.", "The hull is built from a list of measured and predicted phases of these elements, in the same method. Most of those were relaxed by a learned potential and then loosely by DFT, which in a few left the potential's cell as it was.", "The density takes Pm's mass number as 145.", "A label such as Rb1 counts that element's sites, in the structure's order.", "The formation energy is relative to bcc Rb, double hcp Pm, rhombohedral Sm and orthorhombic S₈.", "Our list of phases has no other structure of this formula, so none was compared.", "Pm and Sm are calculated as trivalent, with their 4f electrons held in the core, so those moments and levels are left out. Their PAW files are pslibrary's, regenerated with an added f projector that was set by agreement with VASP.", "Holding 4f in the core leaves false steps in formation energy from one lanthanide to the next. The energy above the hull mostly cancels these steps. A frozen 4f shell overstates the lanthanides' contraction. In our r²SCAN tests against measured cells, insulators' volumes were typically 2% too large with Pr or Nd and 1 to 2% too small with Dy to Tm, against 0.5% too large with Y, La or Lu. Sm's empty 4f level may really lie below the conduction band, and narrow the gap.", "Promethium has no stable isotope, so this crystal is radioactive.", "The gap in r²SCAN+rVV10 is usually too narrow, unless a real 4f level lies inside it."], "structure": {"cell": {"a": 7.19, "b": 12.452, "c": 7.994, "beta": 107.45}, "sites": [["Rb", "2a", 0, 0, 0], ["Rb", "4g", 0, 0.333, 0], ["Pm", "4h", 0, 0.1666, 0.5], ["Sm", "2d", 0, 0.5, 0.5], ["S", "4i", 0.2345, 0, 0.6985], ["S", "8j", 0.232, 0.3341, 0.6984]], "relaxed_in": "r²SCAN+rVV10", "before_relaxation": {"source": "a calculated one from the Alexandria database", "space_group": "C2/m", "cell": {"a": 7.251, "b": 12.558, "c": 8.083, "beta": 107.4}, "sites": [["Rb", "2a", 0, 0, 0], ["Rb", "4g", 0, 0.333, 0], ["Pm", "4h", 0, 0.1666, 0.5], ["Sm", "2d", 0, 0.5, 0.5], ["S", "4i", 0.2332, 0, 0.696], ["S", "8j", 0.2313, 0.334, 0.6959]]}}, "values": {"formation_energy_eV_per_atom": -2.148, "energy_above_hull_meV_per_atom": 0, "band_gap_eV": 2.53, "gap_is_direct": false, "least_direct_gap_eV": 2.84, "density_g_per_cm3": 4.32, "volume_Å3_per_atom": 28.45, "magnetic_order_without_4f_moments": "none", "dimensions_of_bonding": 3, "is_polar": false, "nearest_neighbours_Å": {"Sm–S": 2.82, "Pm–S": 2.84, "Rb–S": 3.32}, "neighbours": {"Rb1": "6 S (4 at 3.32 and 2 at 3.33 Å) [RbS₆ octahedron, angles 77 to 103°]", "Rb2": "6 S (4 at 3.32 and 2 at 3.33 Å) [RbS₆ octahedron, angles 77 to 103°]", "Pm": "6 S at 2.84 Å [PmS₆ octahedron, angles 85 to 94°]", "Sm": "6 S at 2.82 Å [SmS₆ octahedron, angles 86 to 94°]", "S1": "1 Sm at 2.82 Å, 2 Pm at 2.84 Å and 3 Rb (2 at 3.32 and 1 at 3.33 Å)", "S2": "1 Sm at 2.82 Å, 2 Pm at 2.84 Å and 3 Rb (2 at 3.32 and 1 at 3.33 Å)"}, "lowest_mixture_of_other_formulas": [{"formula": "RbPmS2", "space_group": "R-3m", "share_of_atoms": 0.667, "formation_energy_eV_per_atom": -2.145, "structure_is_by_analogy": true}, {"formula": "RbSmS2", "space_group": "R-3m", "share_of_atoms": 0.333, "formation_energy_eV_per_atom": -2.156, "structure_is_from": "the Materials Project"}], "energy_above_that_mixture_meV_per_atom": 0}, "notes_on_the_results": {"notes": ["Through its 6 S, Pm shares edges with 3 Pm and 3 Sm. Through its 6 S, Sm shares edges with 6 Pm. That count leaves out Rb.", "No moments survive from a start with parallel spins.", "The band gap is indirect, from Γ to the zone-boundary point k = (0, 1, 0). The least direct gap lies at a point near k = (0.51, 0.34, −0.45). Here k is in the reciprocal axes of the conventional cell."], "on_the_method": {"known_error": "On compounds with a large volume per atom in our tests, it missed measured formation enthalpies by 0.06 eV per atom and volumes by 1.7% on average. Its competing phases and elements may have used any of our builds. Put on one zero, their energies agreed within 0.13 meV per atom in nine of ten, but about one magnetic run in fifty ended in another state."}}, "run_times": {"relaxation_and_ground_state": ["The learned potential PET-OMat, first guess at the structure, which DFT may not use (12 atoms): 13 s on 4 vCPUs (AMD EPYC).", "Our DFT code, r²SCAN+rVV10 single point (12 atoms, 30 k-points, spin-polarised): 26 s on 4 vCPUs (Intel Xeon).", "Our DFT code, r²SCAN+rVV10 single point (12 atoms, 108 k-points): 8 s on 16 vCPUs (Intel Xeon).", "Our DFT code, r²SCAN+rVV10 relaxation (12 atoms, 30 k-points, 5 steps): 7 s on 16 vCPUs (AMD EPYC).", "Our DFT code, r²SCAN+rVV10 single point with band energies, 3 runs (12 atoms, 30 k-points): from 7 s (bands at 69 k-points) to 20 s (bands at 60 k-points) on 16 vCPUs (Intel Xeon), summing to 39 s.", "Together these used 17 vCPU-minutes."]}}